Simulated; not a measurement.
{"material": "amorphous SiO₂/largely crystalline HfO₂ with an oxide layer of 50% Al and 50% Hg", "family": "dipole layers between amorphous silica and largely crystalline hafnia", "design": {"dopant": "Hg", "codopant": "Al", "share": 50}, "added_cations_1e14_per_cm2": {"Al": 3.63, "Hg": 3.63}, "method": "Learned potentials made this structure. NEP89 quenched the two films, and PET-MAD relaxed them, and then, with every mass set to 25 u, melted the middle of the stack at 5000 K, held it at 3200 K for 4.5 ps, cooled it to 1400 K in 9 ps and then to 100 K, and relaxed it. r²SCAN at 500 eV (PAW, Γ point, dipole correction) then relaxed it for up to 12 steps, towards 0.12 eV/Å. Atoms tagged 0 stayed where the potentials put them, and those tagged 2 moved as one body. The undoped stacks' and crystalline oxides' values were calculated beforehand in the DFT code, with the same PAW files. A threshold shift is the vacuum step of a blank, which is the same stack with a layer of HfO₂, less this stack's.", "check_against_measurements": "This method missed its check: for six elements, differences between mean shifts were 0.32 V off, where 0.25 was allowed and predicting no change gives 0.44. That supports a large change's direction, and not its size. The other quantities are unchecked. Measured with Al alone, in other stacks: +40 mV for each 10¹⁴/cm² (Suarez-Segovia et al., IEEE Electron Device Letters), and +0.12 V for 0.56 nm of its oxide (Zheng et al., IEEE Transactions on Electron Devices, 2022). No measured shift was compared for Hg.", "limits": "There is no silicon channel, gate metal or fixed charge, and the layer was put at the interface by hand. The potentials have no explicit long-range electrostatics. PET-MAD's energies favour large dipoles more than r²SCAN's do, so it probably exaggerates differences between layers. The slab's free faces can set its gap. The melt's height is fixed by an assumed volume for each oxide, which the added thickness mostly repeats.", "note": "This is one small glass. Its step scatters from glass to glass by 0.6 to 1.2 V, depending on the layer, so only the mean of many is a prediction. A state's shares are as the DFT code divides it among the atoms, and another division would give other shares.", "zero_of_the_shifts": "The blank only adds HfO₂ to HfO₂, which should shift nothing, yet its vacuum step lies 0.26 ± 0.05 V from that of the stack with no layer, for an unknown cause. So the zero of these shifts is unsure by about that much, and those from the blank were mostly more negative than the measured ones.", "threshold_shift_of_all_cells_V": {"mean": -0.323, "standard_error": 0.075, "cells": 103, "mean_from_the_stack_with_no_layer": -0.052}, "r2SCAN": {"vacuum_step_hafnia_less_silica_eV": -1.063, "slab_gap_eV": 1.205, "highest_filled_state_shares": {"Si": 0.03, "O": 0.92, "Hf": 0.01, "Al": 0.0, "Hg": 0.04}, "lowest_empty_state_shares": {"Si": 0.02, "O": 0.45, "Hf": 0.03, "Al": 0.0, "Hg": 0.5}, "threshold_shift_V": -0.464, "largest_force_left_eV_per_angstrom": 0.436, "dopants": {"Al": {"effective_coordination_number": 3.94, "oxygen_bond_angstrom": 1.768, "share_of_its_oxygens_on_Si": 0.43, "share_of_its_oxygens_on_Hf": 0.57}, "Hg": {"effective_coordination_number": 2.45, "oxygen_bond_angstrom": 2.134, "share_of_its_oxygens_on_Si": 0.78, "share_of_its_oxygens_on_Hf": 0.22}}, "Si_O_Si_bridges": 39, "oxygens_on_one_Si": 18, "O_O_bonds": 0}, "structure_from_the_learned_potentials": {"cell_angstrom": [10.5, 10.5, 29.0], "elements": "Si Si O O Si O Si O Si Si O O O O O O Si O O Si O O Si O O O O O Si O O O O Si O O Si Si O O Si O Si Si O O Si Si O O O O O O Si O O O O O O O Si O O Si O Si Si O O Si O O O Hf Hf O Hf Hf O Hf Hf O O O O O O Hf O O O O O O O O O Hf Hf O O O Hf Hf O O O Hf O O O O Hf O Hf O O Hf Hf O Hf Hf Hf Hf O O O O O Hf O Hf O O O O O Hf O O O Hf O Al O O O Hg Al Hg Al Hg O O O O Al Hg O O", "tags": "101011110001111000100001101100000001100111100011101010011100011000010001112212221112122122111221222121121112122221211122121121211122221121211122111111111111111111", "positions_angstrom": [[0.209, 4.826, 13.526], [3.743, 7.962, 6.244], [1.077, 0.896, 18.593], [6.683, 7.696, 8.139], [1.729, 2.316, 18.869], [1.245, 7.724, 9.623], [6.073, 8.413, 11.307], [2.738, 5.627, 9.302], [7.82, 4.75, 7.297], [2.595, 2.684, 7.574], [5.491, 1.182, 6.411], [4.469, 10.462, 13.626], [5.608, 2.238, 12.483], [4.66, 8.346, 12.075], [6.054, 9.714, 10.298], [7.615, 5.301, 8.816], [2.109, 6.927, 8.554], [10.08, 1.79, 8.41], [6.268, 6.971, 10.523], [6.416, 6.373, 9.024], [4.412, 10.348, 8.373], [3.906, 3.559, 7.893], [4.159, 0.345, 6.836], [7.282, 8.676, 12.357], [0.757, 3.022, 19.954], [9.396, 4.462, 7.134], [3.275, 2.359, 12.572], [4.297, 1.259, 10.489], [6.806, 7.455, 6.528], [1.114, 6.364, 7.422], [6.284, 1.548, 8.907], [2.072, 2.208, 9.01], [2.573, 7.153, 5.392], [4.028, 4.717, 9.014], [5.128, 5.672, 8.361], [0.648, 1.537, 10.956], [10.484, 8.746, 9.46], [6.64, 1.864, 7.342], [7.368, 5.939, 6.272], [1.072, 6.175, 13.244], [4.443, 1.59, 13.515], [0.316, 3.652, 12.434], [10.48, 2.052, 12.335], [9.496, 8.738, 6.6], [3.752, 9.564, 5.944], [1.523, 3.654, 6.9], [4.19, 8.817, 13.57], [0.771, 1.28, 9.413], [4.42, 3.95, 10.448], [0.493, 5.216, 5.204], [6.98, 6.198, 15.978], [6.892, 3.44, 7.064], [9.111, 5.431, 13.458], [9.544, 8.254, 8.161], [1.056, 6.641, 5.83], [9.599, 8.729, 10.788], [0.752, 10.168, 9.165], [0.698, 4.309, 14.958], [3.296, 7.754, 7.809], [2.926, 1.389, 6.683], [8.011, 1.134, 6.944], [8.877, 1.907, 12.143], [4.394, 2.605, 11.377], [10.473, 7.84, 5.647], [5.292, 7.533, 5.912], [9.605, 1.288, 6.916], [10.063, 10.273, 6.534], [5.302, 0.431, 9.565], [0.107, 3.94, 6.196], [7.954, 8.522, 6.057], [10.096, 2.412, 5.808], [8.722, 2.19, 15.743], [3.199, 5.568, 19.232], [5.311, 7.151, 17.781], [1.817, 4.17, 21.979], [8.536, 0.669, 23.36], [10.466, 0.046, 15.041], [4.535, 7.675, 21.785], [3.29, 0.672, 23.37], [5.951, 2.421, 22.26], [9.697, 6.628, 15.651], [4.631, 0.643, 19.658], [7.603, 10.038, 17.709], [9.787, 4.174, 21.774], [0.512, 9.199, 20.124], [9.786, 0.672, 21.778], [4.586, 2.425, 23.737], [5.303, 9.286, 20.098], [4.536, 0.675, 21.782], [0.703, 5.922, 22.26], [2.634, 7.988, 18.92], [3.476, 10.345, 18.18], [6.099, 0.834, 18.39], [9.784, 7.673, 21.775], [1.816, 7.674, 21.98], [7.937, 1.614, 17.078], [9.834, 2.424, 23.734], [7.394, 9.422, 23.784], [7.393, 5.917, 23.789], [1.283, 7.542, 14.721], [5.95, 9.422, 22.262], [8.34, 3.692, 15.353], [8.214, 9.517, 19.549], [2.143, 2.422, 23.796], [1.549, 6.221, 18.249], [1.468, 9.53, 18.249], [2.624, 8.559, 13.737], [2.144, 9.422, 23.795], [8.093, 7.637, 17.899], [3.288, 7.672, 23.372], [7.065, 0.671, 21.969], [4.536, 4.179, 21.785], [1.816, 0.672, 21.982], [2.039, 6.628, 16.361], [0.703, 2.421, 22.264], [5.691, 2.452, 20.199], [9.382, 7.957, 19.757], [5.675, 5.895, 20.104], [9.835, 9.418, 23.735], [8.539, 7.668, 23.361], [9.628, 4.374, 19.584], [7.392, 2.419, 23.783], [7.005, 5.92, 18.286], [4.428, 7.513, 19.546], [0.702, 9.421, 22.263], [4.396, 4.1, 19.702], [7.066, 4.172, 21.97], [8.619, 0.943, 14.735], [9.297, 9.642, 16.659], [0.144, 7.791, 18.038], [7.062, 7.67, 21.976], [3.288, 4.171, 23.371], [9.834, 5.919, 23.732], [8.539, 4.169, 23.359], [0.484, 5.998, 20.109], [0.245, 4.705, 17.801], [4.585, 5.922, 23.746], [8.19, 4.345, 17.978], [2.142, 5.922, 23.791], [7.117, 2.688, 18.6], [3.243, 2.308, 19.584], [8.379, 6.064, 19.847], [4.587, 9.424, 23.741], [5.948, 5.919, 22.268], [10.308, 2.082, 16.214], [5.866, 7.639, 16.092], [6.388, 9.247, 16.47], [4.93, 7.911, 14.669], [8.472, 2.742, 19.933], [4.017, 4.885, 14.991], [8.418, 5.45, 15.181], [8.094, 0.081, 12.292], [0.722, 3.564, 16.495], [9.342, 7.26, 12.261], [0.617, 1.179, 13.54], [1.404, 9.576, 16.204], [10.288, 8.797, 14.151], [5.658, 4.13, 18.183], [9.39, 7.886, 16.753], [3.924, 0.884, 16.473], [2.114, 3.021, 17.443], [4.464, 2.172, 15.026]]}, "structure_after_r2SCAN": {"cell_angstrom": [10.5, 10.5, 29.0], "elements": "Si Si O O Si O Si O Si Si O O O O O O Si O O Si O O Si O O O O O Si O O O O Si O O Si Si O O Si O Si Si O O Si Si O O O O O O Si O O O O O O O Si O O Si O Si Si O O Si O O O Hf Hf O Hf Hf O Hf Hf O O O O O O Hf O O O O O O O O O Hf Hf O O O Hf Hf O O O Hf O O O O Hf O Hf O O Hf Hf O Hf Hf Hf Hf O O O O O Hf O Hf O O O O O Hf O O O Hf O Al O O O Hg Al Hg Al Hg O O O O Al Hg O O", "tags": "101011110001111000100001101100000001100111100011101010011100011000010001112212221112122122111221222121121112122221211122121121211122221121211122111111111111111111", "positions_angstrom": [[-0.085, 5.033, 13.425], [3.743, 7.962, 6.244], [0.721, 1.246, 18.399], [6.683, 7.696, 8.139], [1.326, 2.668, 18.762], [1.239, 7.739, 9.619], [5.964, 8.492, 11.295], [2.736, 5.625, 9.31], [7.82, 4.75, 7.297], [2.595, 2.684, 7.574], [5.491, 1.182, 6.411], [4.02, 10.787, 13.781], [5.287, 2.476, 12.677], [4.546, 8.678, 12.07], [6.072, 9.732, 10.244], [7.615, 5.301, 8.816], [2.109, 6.927, 8.554], [10.08, 1.79, 8.41], [6.153, 7.027, 10.531], [6.416, 6.373, 9.024], [4.412, 10.348, 8.373], [3.906, 3.559, 7.893], [4.159, 0.345, 6.836], [7.158, 8.753, 12.368], [0.34, 3.374, 19.814], [9.396, 4.462, 7.134], [2.958, 2.502, 12.359], [4.362, 1.271, 10.561], [6.806, 7.455, 6.528], [1.114, 6.364, 7.422], [6.284, 1.548, 8.907], [2.072, 2.208, 9.01], [2.573, 7.153, 5.392], [4.028, 4.717, 9.014], [5.128, 5.672, 8.361], [0.565, 1.662, 10.947], [10.492, 8.771, 9.435], [6.64, 1.864, 7.342], [7.368, 5.939, 6.272], [0.824, 6.372, 13.26], [3.976, 1.895, 13.511], [0.039, 3.864, 12.331], [10.304, 2.238, 12.24], [9.496, 8.738, 6.6], [3.752, 9.564, 5.944], [1.523, 3.654, 6.9], [3.864, 9.114, 13.494], [0.759, 1.31, 9.418], [4.436, 3.985, 10.439], [0.493, 5.216, 5.204], [6.606, 6.509, 15.808], [6.892, 3.44, 7.064], [8.832, 5.642, 13.358], [9.544, 8.254, 8.161], [1.056, 6.641, 5.83], [9.573, 8.812, 10.751], [0.765, 10.197, 9.213], [0.378, 4.438, 14.862], [3.296, 7.754, 7.809], [2.926, 1.389, 6.683], [8.011, 1.134, 6.944], [8.72, 1.987, 11.969], [4.275, 2.669, 11.35], [10.473, 7.84, 5.647], [5.292, 7.533, 5.912], [9.605, 1.288, 6.916], [10.063, 10.273, 6.534], [5.297, 0.452, 9.551], [0.107, 3.94, 6.196], [7.954, 8.522, 6.057], [10.096, 2.412, 5.808], [8.322, 2.461, 15.603], [2.771, 5.896, 19.139], [4.937, 7.518, 17.674], [1.379, 4.547, 21.867], [8.099, 1.046, 23.249], [10.101, 0.302, 14.937], [4.098, 8.051, 21.673], [2.852, 1.048, 23.258], [5.513, 2.797, 22.148], [9.359, 6.95, 15.517], [4.232, 1.005, 19.56], [7.195, 10.37, 17.577], [9.35, 4.55, 21.663], [0.105, 9.542, 19.956], [9.349, 1.049, 21.666], [4.148, 2.801, 23.625], [4.865, 9.639, 19.965], [4.098, 1.052, 21.671], [0.266, 6.298, 22.148], [2.234, 8.293, 18.709], [3.072, 10.658, 18.084], [5.684, 1.14, 18.268], [9.347, 8.049, 21.664], [1.378, 8.05, 21.868], [7.444, 1.936, 16.883], [9.396, 2.8, 23.623], [6.956, 9.799, 23.672], [6.956, 6.294, 23.678], [0.979, 7.908, 14.577], [5.513, 9.798, 22.15], [8.047, 4.005, 15.25], [7.811, 9.821, 19.421], [1.706, 2.798, 23.684], [1.126, 6.514, 18.198], [1.045, 9.839, 18.144], [2.282, 8.832, 13.47], [1.707, 9.798, 23.683], [7.692, 7.957, 17.748], [2.851, 8.048, 23.26], [6.628, 1.048, 21.857], [4.098, 4.555, 21.673], [1.378, 1.048, 21.87], [1.858, 6.577, 16.146], [0.265, 2.798, 22.152], [5.282, 2.817, 20.057], [8.977, 8.269, 19.64], [5.254, 6.254, 19.972], [9.397, 9.794, 23.623], [8.102, 8.044, 23.25], [9.164, 4.689, 19.495], [6.955, 2.795, 23.672], [6.589, 6.252, 18.2], [4.018, 7.875, 19.444], [0.264, 9.797, 22.152], [4.006, 4.464, 19.615], [6.628, 4.548, 21.858], [8.276, 1.239, 14.565], [8.945, 9.969, 16.558], [-0.229, 8.079, 17.877], [6.625, 8.046, 21.865], [2.851, 4.548, 23.259], [9.397, 6.295, 23.62], [8.101, 4.545, 23.248], [0.08, 6.354, 19.963], [-0.238, 5.053, 17.684], [4.148, 6.299, 23.635], [7.752, 4.68, 17.856], [1.705, 6.298, 23.679], [6.683, 3.015, 18.45], [2.838, 2.671, 19.429], [7.951, 6.4, 19.741], [4.15, 9.8, 23.629], [5.511, 6.296, 22.156], [9.862, 2.321, 16.191], [5.518, 7.96, 15.995], [6.048, 9.574, 16.283], [4.46, 8.168, 14.65], [8.062, 3.037, 19.758], [2.871, 4.788, 15.424], [8.074, 5.77, 15.066], [7.983, 0.14, 12.167], [0.151, 3.847, 16.453], [9.107, 7.31, 12.036], [0.393, 1.481, 13.548], [1.049, 9.682, 16.045], [9.988, 9.099, 13.969], [5.208, 4.481, 18.035], [9.002, 8.202, 16.625], [3.34, 1.326, 16.458], [1.652, 3.407, 17.313], [3.692, 2.683, 14.952]]}, "run_times": ["melt and quench of 2 cells with the learned potential PET-MAD, 64 runs (162 atoms): 2,296 to 6,358 s each on 4 vCPUs (AMD EPYC, Intel Xeon).", "r²SCAN relaxation, 126 runs (162 atoms): 115 to 1,462 s each on 16 vCPUs (AMD EPYC, Intel Xeon).", "HSE06 single point, 4 runs (162 atoms): 617 to 666 s each on 16 vCPUs (AMD EPYC)."]}